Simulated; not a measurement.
{"formula": "HfMo2O8", "space_group": "C2/c", "property": "point defect", "of": {"defect": "Nb on Hf's site"}, "method": {"name": "HSE06 supercell at one k-point, with the atoms held where r²SCAN left them after a search in PBEsol, and corrected for its size", "program": "VASP 6.6.1, with our DFT code for the band gap and the permittivities, and pydefect 0.10.1 for the correction", "known_error": "Twenty donors' levels were 0.13 eV from measured ones on average, but the eight deeper than 0.1 eV were 0.3 off and the worst 1.2."}, "notes": ["Charges from +1 to −1 were calculated, in a supercell of 88 atoms whose images lie 10.8 Å apart. There, at one mean-value k-point, away from Γ, VASP relaxed nine defect structures with PBEsol, and then, with r²SCAN, the best at each charge that the defect held. A relaxation stops, often at its first step in the second functional, once it is predicted to gain under 4 meV more in the first or 8 meV in the second, and that gain is counted. One that runs out of steps may have up to 50 meV left. The size correction (after Kumagai and Oba) uses a static permittivity of 10.8 to 15.3 by axis.", "VASP then ran HSE06 on three of the defect's structures and on the perfect cell, with the atoms held. Those are the states that were stable in r²SCAN or might become so, and the hybrid hasn't tested any other charge. The valence-band top is the perfect cell's highest level, moved by r²SCAN's step from its k-point to the true top, and the gap of 4.4 eV is HSE06's by our DFT code. These values leave out spin–orbit coupling, which hardly changes the ground state's gap.", "Where Nb has a partly filled d or f shell, its levels are less sure, since its structures and spins are r²SCAN's, and a hybrid too can misplace such a shell.", "Each charge's spin was chosen in PBEsol, at a k-point that splits degenerate levels, so a higher one may be the true one. Only the nearest neighbours are listed, so longer bonds may be left out.", "In such a compound of Mo, HSE06's gap may be too wide as well as too narrow, and the levels' depths err with it.", "The remaining notes are on the crystal's structure and ground state.", "In a wide-gap oxide of Ti, V, Nb, Ta, Mo or W, the gap in r²SCAN is typically 0 to 15% below the measured edge of absorption, by our tests."], "caution": "Some of these results are doubtful; see the notes after them.", "values": {"host_band_gap_eV": 4.38, "stable_charges": null, "transition_levels": [{"charges": "+1/0", "above_valence_band_eV": 3.45, "below_conduction_band_eV": 0.93}, {"charges": "0/-1", "above_valence_band_eV": null, "below_conduction_band_eV": null}]}, "structure": {"cell": {"a": 11.453, "b": 7.882, "c": 7.444, "beta": 122.28}, "sites": [["Hf", "4e", 0, 0.0192, 0.25], ["Mo", "8f", 0.2179, 0.278, 0.7577], ["O", "8f", 0.0931, 0.1127, 0.58], ["O", "8f", 0.1333, 0.4629, 0.6639], ["O", "8f", 0.1451, 0.2034, 0.2873], ["O", "8f", 0.1534, 0.1644, 0.9381]], "relaxed_in": "r²SCAN", "starting_structure": "a calculated one from the Materials Project"}, "ground_state": {"method": "r²SCAN", "program": "our DFT code", "energy_above_hull_meV_per_atom": 0, "magnetic_order": "none"}, "notes_on_the_results": {"notes": ["The study in r²SCAN has these doubts. At a charge of −1, but for the move of the conduction-band bottom to HSE06's, electrons are bound hardly more deeply than in the perfect crystal, if at all, and may lie on the host. So that charge isn't counted. Whether a charge more negative than 0 is stable isn't known, since that turns on an energy that this method can't give. The hybrid ran only on its structures, so a level beside a charge of −1 isn't settled here either.", "As the Fermi level rises through the gap, the defect's charge seems to go from +1 to 0, then −1. (+1/0) lies 3.45 eV above the valence-band top and 0.93 eV below the conduction-band bottom. (0/−1) isn't settled, and came out 3.73 eV above the valence-band top and 0.64 eV below the conduction-band bottom.", "Counting from the valence-band top, the study from r²SCAN's energies, in the same gap, has (+1/0) at 3.54 eV; (0/−1) at 3.87 eV. Not all of that study's levels are settled.", "At a charge of +1, it has 8 O at 2.03 to 2.26 Å, where Hf had 8 O at 2.11 to 2.29 Å. At a charge of 0, with one unpaired electron and 75% of the atoms' spin on one Mo, it has 8 O at 1.89 to 2.43 Å, where Hf had 8 O at 2.11 to 2.29 Å. At a charge of −1, with two unpaired electrons and 79% of the atoms' spin on two Mo, it has 8 O at 1.89 to 2.44 Å, where Hf had 8 O at 2.11 to 2.29 Å.", "At a charge of 0, HSE06 leaves a force of 1.7 eV/Å, net of any in the perfect cell, on an atom, so that state might gain up to some tenths of an eV by relaxing.", "Another form of this crystal is 3 meV per atom lower, so this one may be unstable to a distortion that this supercell can't hold."]}, "run_times": {"this_property": ["Our DFT code, r²SCAN single point (22 atoms, 36 k-points): 14 s on 4 vCPUs (AMD EPYC).", "Our DFT code, HSE06 single point with band energies (22 atoms, 3×3×3 k-mesh, bands at 3 k-points): 88 s on 16 vCPUs (AMD EPYC).", "Our DFT code, r²SCAN single point with band energies (22 atoms, 75 k-points, bands at 4 k-points): 17 s on 4 vCPUs (AMD EPYC).", "Our DFT code, r²SCAN DFPT Γ-point phonons, permittivity and Born charges with their ground state (22 atoms, 36 k-points, further k-points of its own for the field's response): 57 s on 16 vCPUs (AMD EPYC).", "pydefect, finite-size charge corrections, 11 runs: 3 to 4 s each on 4 vCPUs (AMD EPYC), summing to 38 s.", "Its runs, timed or not, include those on the perfect crystal, and the semilocal search for the defect's structures."]}}